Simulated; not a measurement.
{"formula": "MgMoO4", "space_group": "I4_1/amd", "property": "effective masses", "method": {"name": "r²SCAN without spin–orbit coupling or phonons, as the bare bands' conductivity masses, averaged over each edge's carriers at 300 K", "program": "The DFT code and BoltzTraP2 26.3.1", "known_error": "We have no test on bands as narrow as its holes', whose masses depend strongly on the functional, and whose real carriers often hop as small polarons, while in our tests the electrons' masses of 12 semiconductors were 8% off HSE06's."}, "notes": ["A carrier's mass is the harmonic mean over directions.", "The distance to the next band is the least at one k-point, among the states within 0.1 eV of the edge.", "The remaining notes are on the crystal's structure and ground state.", "In a wide-gap oxide of Ti, V, Nb, Ta, Mo or W, the gap in r²SCAN is typically 0 to 15% below the measured edge of absorption, by our tests."], "caution": "The crystal's structure or ground state is in some doubt; see the notes after the results.", "structure": {"origin_choice": 2, "cell": {"a": 6.725, "c": 6.638}, "sites": [["Mg", "4a", 0, 0.75, 0.125], ["Mo", "4b", 0, 0.25, 0.375], ["O", "16h", 0, 0.0402, 0.2152]], "relaxed_in": "r²SCAN", "starting_structure": "a guess, made by putting other elements into a known structure and scaling its cell"}, "values": {"electron_mass_mₑ": 1.8, "electron_masses_by_direction_mₑ": {"in the ab plane": 2.0, "along c": 1.4}, "electron_density_of_states_mass_mₑ": 1.7, "effective_density_of_conduction_states_at_300_K_per_cm3": 5.6e+19, "conduction_bottom_at": "Γ", "distance_to_the_next_conduction_band_eV": 0.26, "hole_mass_mₑ": 4.0, "hole_masses_by_direction_mₑ": {"in the ab plane": 5.4, "along c": 2.7}, "hole_density_of_states_mass_mₑ": 7.1, "effective_density_of_valence_states_at_300_K_per_cm3": 4.7e+20, "valence_top_at": "Γ", "distance_to_the_next_valence_band_eV": 0.0}, "ground_state": {"method": "r²SCAN", "program": "dft", "energy_above_hull_meV_per_atom": 88, "magnetic_order": "none"}, "notes_on_the_results": {"notes": ["The remaining notes are on the crystal's structure and ground state.", "The crystal lies 88 meV per atom above another structure of this formula, a measured one (COD 2300504) in space group C2/m."]}, "run_times": {"this_property": ["r²SCAN single point with band energies (12 atoms, 4×4×4 k-mesh, bands at 40 k-points): 7 s on 4 vCPUs (AMD EPYC).", "r²SCAN single point with band energies, 4 runs (12 atoms, 4×4×4 k-mesh): from 7 s (bands at 253 k-points) to 13 s (bands at 320 k-points) on 16 vCPUs, summing to 40 s.", "BoltzTraP2, band interpolation and Boltzmann transport (12 atoms, 9 bands, 488 irreducible k-points): 8 s on 4 vCPUs (Intel Xeon).", "Together these used 12 vCPU-minutes."]}}